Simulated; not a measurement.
{"formula": "Y3Ni8Sn", "space_group": "R3m", "property": "plasma frequency and Fermi velocity", "method": {"name": "r²SCAN", "program": "The DFT code and BoltzTraP2 26.3.1", "known_error": "In our tests on 28 metals, its plasma frequencies missed the measured ones by 13% in the median and were mostly too high, most of all in the magnets Fe and FeSn, at 1.7 and 2.6 times the measured."}, "notes": ["BoltzTraP2 interpolated the bands from 396 irreducible k-points. The sums over the Fermi surface are at 300 K, without spin–orbit coupling. The plasma frequency is Drude's, unscreened. All electrons are taken to have one mean free path λ, which isn't calculated. Correlations that make electrons heavier are left out.", "These are the figures of the magnetic order that is given, and can change much with that order."], "caution": "The crystal's structure or ground state is in some doubt; see the notes after the results.", "structure": {"cell": {"a": 5.002, "c": 24.446}, "sites": [["Y", "3a", 0, 0, 0], ["Y", "3a", 0, 0, 0.1273], ["Y", "3a", 0, 0, 0.5083], ["Ni", "3a", 0, 0, 0.3148], ["Ni", "3a", 0, 0, 0.8148], ["Ni", "9b", 0.1668, 0.8332, 0.3985], ["Ni", "9b", 0.1673, 0.8327, 0.8991], ["Sn", "3a", 0, 0, 0.6327]], "relaxed_in": "r²SCAN", "starting_structure": "a calculated one from the Alexandria database"}, "values": {"plasma_frequency_eV": 2.34, "rms_fermi_velocity_1e5_m_per_s": 1.95, "resistivity_times_mean_free_path_1e-16_ohm_m2": 19.1, "lowest_plasma_frequency_eV": 1.94, "highest_plasma_frequency_eV": 2.51, "resistivity_times_mean_free_path_along_best_axis_1e-16_ohm_m2": 17.0, "resistivity_times_mean_free_path_along_worst_axis_1e-16_ohm_m2": 25.3, "spin_polarisation_of_current_percent": -6}, "ground_state": {"method": "r²SCAN", "program": "dft", "energy_above_hull_meV_per_atom": 77, "magnetic_order": "ferromagnetic", "kind_of_order_is_decided_in_this_method": false}, "notes_on_the_results": {"notes": ["The plasma frequency is 2.51 eV in the ab plane and 1.94 along c, with a root mean square of 2.34.", "The resistivity times λ is 17.0 × 10⁻¹⁶ Ω m² in the ab plane and 25.3 along c, with a harmonic mean of 19.1.", "The mean plasma frequency is 1.60 eV for the majority spin and 1.71 eV for the minority spin, which add in squares. In these sums the two spins have 0.37 and 0.44 states per eV and atom, with root-mean-square velocities of 1.98 and 1.92 × 10⁵ m/s. With one relaxation time, the current's spin polarisation is 6%, in favour of the minority spin.", "The remaining notes are on the crystal's structure and ground state.", "The magnetic order is undecided, since the lowest states are too close to rank with confidence. DFT often gives a metal weak moments that the real one lacks, so this one's may not be real."]}, "run_times": {"this_property": ["r²SCAN single point with band energies, 5 runs (12 atoms, 500 k-points, spin-polarised): from 23 s (bands at 58 k-points) to 92 s (bands at 320 k-points) on 16 vCPUs (AMD EPYC), summing to 4.6 min.", "BoltzTraP2, band interpolation and Boltzmann transport, 3 runs (12 atoms, 16 bands): from 5 s (58 irreducible k-points) to 6 s (396 irreducible k-points) on 4 vCPUs (Intel Xeon), summing to 17 s.", "Together these used 75 vCPU-minutes."]}}